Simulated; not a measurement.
{"formula": "Nd2AuP2O", "space_group": "C2/m", "property": "surface energy and work function", "of": {"face": "(2 0 -1)", "terminations": ["O, with Nd at 0.19 Å beneath it as cut", "P, with Au at 0.26 Å beneath it as cut"]}, "method": {"name": "r²SCAN on a slab", "program": "our DFT code", "known_error": "In our r²SCAN tests, work functions were 0.2 eV too low on average and up to 0.7 (37 faces of 16 crystals), and five elements' mean surface energies within 21% of measurement; compounds' are untested."}, "notes": ["The surface stress is rough: in our test on one face of a metal, it went from 0.8 to 1.9 N/m with the mesh and the thickness.", "The cut breaks 12.5 Nd–P (2.98 to 3.27 Å), 6.2 Nd–Au (3.32 Å) and 3.1 Nd–O (2.38 Å) bonds per nm², for the two new faces together.", "The slab's two sides differ, so its energy and stress are their means, and any pair of numbers is in the order of the terminations.", "The slab is bare and stoichiometric. A learned potential (PET-OMat) chose its cut and starting positions, from which r²SCAN relaxed it, with its middle held. A reconstruction may have been missed, and no other thickness was tried.", "The values leave out spin–orbit coupling.", "The remaining notes are on the crystal's structure and ground state.", "Nd is calculated as trivalent, with its 4f electrons held in the core, so their moment and levels are left out. Its PAW file is pslibrary's, regenerated with an added f projector that was set by agreement with VASP.", "The ground state's values with spin–orbit coupling are our DFT code's without it, plus the changes that VASP finds in r²SCAN, since our DFT code can't add it with our PAW files that hold 4f electrons in the core."], "caution": "The crystal's structure or ground state is in some doubt; see the notes after the results.", "structure": {"cell": {"a": 15.27, "b": 4.225, "c": 9.926, "beta": 130.83}, "sites": [["Nd", "4i", 0.1326, 0, 0.3132], ["Nd", "4i", 0.1751, 0, 0.7327], ["Au", "4i", 0.4133, 0, 0.1266], ["P", "4i", 0.1456, 0, 0.0261], ["P", "4i", 0.4506, 0, 0.5459], ["O", "4i", 0.2792, 0, 0.631]], "relaxed_in": "r²SCAN", "starting_structure": "a measured one from the Crystallography Open Database", "slab": {"atoms": 24, "thickness_A": 15.1, "surface_cell": {"a": 4.22, "b": 7.89, "gamma": 74.5}}}, "values": {"mean_surface_energy_J_per_m2": 1.07, "work_function_eV": [2.88, 4.8], "mean_tensile_surface_stress_averaged_over_directions_N_per_m": 0.7, "outer_atoms_move_out_from_slab_middle_A": [{"O": -0.16}, {"P": -0.21}]}, "ground_state": {"method": "r²SCAN", "program": "our DFT code", "energy_above_hull_meV_per_atom": 0, "magnetic_order_without_4f_moments": "none"}, "notes_on_the_results": {"notes": ["Another cut of this face gives 0.94 J/m².", "The remaining notes are on the crystal's structure and ground state.", "The ground state's bands, in r²SCAN, touch or overlap only slightly, and that functional can close a real gap."]}, "run_times": {"this_property": ["The learned potential PET-OMat, first guess at the structure, which DFT may not use (12 atoms): 11 s on 4 vCPUs (AMD EPYC).", "The learned potential PET-OMat, screening and relaxations of candidate slabs, 3 runs (at most 112 atoms): from 38 s (1 face) to 4.8 min (14 faces) on 16 vCPUs (AMD EPYC), summing to 6.7 min.", "Our DFT code, r²SCAN relaxation in a fixed cell, 4 runs (cell with vacuum): from 42 s (24 atoms, 45 k-points, 7 steps) to 77 s (60 atoms, 16 k-points, 6 steps) on 16 vCPUs, summing to 4.2 min.", "Our DFT code, r²SCAN single point, 7 runs: from 34 s (12 atoms, 819 k-points) to 2.2 min (24 atoms, 91 k-points, cell with vacuum) on 16 vCPUs (AMD EPYC), summing to 8.3 min.", "Our DFT code, r²SCAN single point with band energies (60 atoms, 30 k-points, bands at 14 k-points, cell with vacuum): 1.9 min on 16 vCPUs (AMD EPYC).", "Together these used 5.6 vCPU-hours.", "These runs were for 4 cuts of its faces together."]}}